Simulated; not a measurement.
{"formula": "CrAl2", "space_group": "Pnma", "property": "optical response and colour of a metal", "method": {"name": "r²SCAN", "program": "dft", "known_error": "In our tests on 21 metals, its reflectance near 633 nm missed the measured one by 4 percentage points in the median, but by 19 to 28 in copper, TiN and AuAl₂, and in an earlier test by 38 in VN."}, "notes": ["The spectrum is that of independent particles, without local fields or spin–orbit coupling. The free electrons' damping isn't calculated, but taken as 0.1 eV. The transitions between bands are smeared by 0.1 eV, and their lifetimes, which would smooth peaks and dips, are left out.", "A reflectance is a flat surface's at normal incidence, and the colour is that of its mirror reflection in daylight. They and ε are means over polarisations. The film is free-standing and has that mean ε, and the sunlight is AM1.5G. The sphere is far smaller than the wavelength, and a value for a range is a mean over photon energy.", "These are the figures of the magnetic order that is given, and can change much with that order. The plasma energy and colour can be far off if the moments are false.", "The lowest plasmon is taken as the first energy at which ε₁ rises through zero with an ε₂ under 2, or under 5 if that zero is sharp. The strongest peak of energy loss can lie far higher. Over 8 eV ε₁ often grazes zero, so the plasmon can be many eV wide, and another zero could have counted. Its energy hasn't been tested against measurement.", "The remaining notes are on the crystal's structure and ground state.", "r²SCAN puts the magnetic metals Cr, Fe and Co too low in energy beside many of their compounds, so one that has been made can seem unstable, most of all where that element is among its competing phases.", "r²SCAN can give a metal moments that are too large, or that the real one lacks, and can choose the wrong order.", "r²SCAN's large moments on Cr made several metals' volumes over 5% too large in our tests."], "structure": {"cell": {"a": 5.493, "b": 3.855, "c": 8.367}, "sites": [["Cr", "4c", 0.1218, 0.25, 0.0942], ["Al", "4c", 0.1276, 0.25, 0.7577], ["Al", "4c", 0.1281, 0.25, 0.4228]], "relaxed_in": "r²SCAN", "starting_structure": "a calculated one from the Alexandria database"}, "values": {"unscreened_plasma_energy_of_free_electrons_eV": 3.57, "least_unscreened_plasma_energy_over_polarisations_eV": 2.15, "polarisation_of_plasmon_and_onset": "along b", "lowest_plasmon_eV": 17.32, "interband_onset_eV": null, "reflectance_percent": {"450 nm": 53, "550 nm": 56, "633 nm": 59, "650 nm": 60}, "permittivity_at_633_nm": {"ε1": -3.3, "ε2": 23}, "interband_ε2": {"0.5 eV": 84, "0.75 eV": 58, "1 eV": 40, "1.25 eV": 35, "1.5 eV": 32, "2 eV": 22, "3 eV": 15, "5 eV": 11}, "plasmonic_quality_−ε1/ε2_at_633_nm": 0.15, "colour_CIELAB": {"L*": 80, "a*": 2, "b*": 3, "C*": 4}, "sunlight_absorbed_by_an_opaque_piece_percent": 39, "daylight_through_a_10_nm_film_percent": 22, "width_of_hyperbolic_range_eV": 0.0, "absorption_of_a_small_sphere_in_water_um2_per_um3": {"400 to 700 nm": 14, "700 to 1350 nm": 4.2}, "mean_interband_ε2_from_800_to_2500_nm": 47}, "ground_state": {"method": "r²SCAN", "program": "dft", "energy_above_hull_meV_per_atom": 64, "magnetic_order": "antiferromagnetic"}, "notes_on_the_results": {"notes": ["The free electrons' plasma energy is 3.57 eV (3.9 along a, 4.3 along b and 2.1 along c). The plasmon is given for light polarised along b, where the crystal conducts best. That polarisation's ε₁ first rises through zero at 2.59 eV, but with an ε₂ of 15 that is too damped to count as a plasmon. The lowest zero that is sharp, or has little loss, is the plasmon at 17.32 eV.", "For light polarised along b, the ε₂ of the transitions between bands is already over 1 at 0.3 eV, the lowest energy that is looked at, so no onset is given. A clear window, in which it stays under 1 just above the plasmon, is looked for only where the plasmon lies under 5 eV.", "At 633 nm, by axis, ε is −5.1 + 26i along a, −5.1 + 18i along b and 0.37 + 24i along c. Depending on the polarisation, it reflects 61% along a, 58% along b and 57% along c, a contrast of 5 points by the unrounded values.", "The absorption of a small sphere of it in water has no strong, clear peak between 0.5 and 5 eV, but rises to 47 μm² per μm³ by 5 eV. The sphere's plasmon needs ε₁ near −3.5 and a small ε₂.", "From 1.06 eV to 1.70 eV, ε₁ is negative for one polarisation and positive for another, and that is the widest of several such stretches. But to count as hyperbolic it has to be larger in size than ε₂ in both, and no such range is 0.05 eV wide. Within that stretch it comes nearest at 1.40 eV, where ε is 4.7 + 32i along a, −15 + 33i along b and 3.3 + 38i along c."]}, "run_times": {"this_property": ["r²SCAN single point with independent-particle optics (12 atoms, 504 k-points, 75 empty bands, spin-polarised): 17 min on 16 vCPUs (AMD EPYC)."]}}